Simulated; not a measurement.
{"formula": "Cs2Tl3Bi", "space_group": "C2/c", "property": "plasma frequency and Fermi velocity", "method": {"name": "r²SCAN", "program": "The DFT code and BoltzTraP2 26.3.1", "known_error": "In our tests on 28 metals, its plasma frequencies missed the measured ones by 13% in the median and were mostly too high, most of all in the magnets Fe and FeSn, at 1.7 and 2.6 times the measured."}, "notes": ["BoltzTraP2 interpolated the bands from 6343 irreducible k-points. The sums over the Fermi surface are at 300 K, without spin–orbit coupling. The plasma frequency is Drude's, unscreened. All electrons are taken to have one mean free path λ, which isn't calculated. Correlations that make electrons heavier are left out."], "caution": "Some of these results are doubtful; see the notes after them.", "values": {"plasma_frequency_eV": 2.15, "rms_fermi_velocity_1e5_m_per_s": 4.4, "resistivity_times_mean_free_path_1e-16_ohm_m2": 53.7, "lowest_plasma_frequency_eV": 0.47, "highest_plasma_frequency_eV": 3.59, "resistivity_times_mean_free_path_along_best_axis_1e-16_ohm_m2": 20.3, "resistivity_times_mean_free_path_along_worst_axis_1e-16_ohm_m2": 526}, "structure": {"cell": {"a": 15.106, "b": 8.135, "c": 9.195, "beta": 107.64}, "sites": [["Cs", "8f", 0.1606, 0.0052, 0.0813], ["Tl", "4e", 0, 0.3075, 0.25], ["Tl", "8f", 0.1188, 0.4964, 0.5584], ["Bi", "4e", 0, 0.6954, 0.25]], "relaxed_in": "r²SCAN", "starting_structure": "a calculated one from the Alexandria database"}, "ground_state": {"method": "r²SCAN", "program": "dft", "energy_above_hull_meV_per_atom": 25, "magnetic_order": "none"}, "notes_on_the_results": {"notes": ["The plasma frequency is 3.59 eV along c, 0.85 along b and 0.47 normal to the bc plane, with a root mean square of 2.15. On their own k-mesh, these sums have 0.41 states per eV and atom at the Fermi level.", "The resistivity times λ is 20.3 × 10⁻¹⁶ Ω m² along c, 214 along b and 526 normal to the bc plane, with a harmonic mean of 53.7.", "Its free electrons move almost only along one direction. Such a metal often opens a gap by a Peierls distortion, which needs a larger cell or less symmetry than the relaxation allows."]}, "run_times": {"this_property": ["r²SCAN single point with band energies, 13 runs (12 atoms, 96 k-points): from 20 s (bands at 40 k-points) to 5.0 min (bands at 2,114 k-points) on 16 vCPUs, summing to 23 min.", "BoltzTraP2, band interpolation and Boltzmann transport, 5 runs (12 atoms, 5 bands): from 2 s (40 irreducible k-points) to 28 s (2,240 irreducible k-points) on 4 vCPUs (AMD EPYC), summing to 38 s.", "BoltzTraP2, band interpolation and Boltzmann transport (12 atoms, 5 bands, 6,343 irreducible k-points): 97 s on 32 vCPUs (AMD EPYC).", "Together these used 7.2 vCPU-hours."]}}